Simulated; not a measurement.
{"formula": "V4Rh3Pt2", "space_group": "C2/m", "property": "Bader charges", "method": {"name": "r²SCAN, with Bader's analysis of the density", "program": "our DFT code", "known_error": "In our tests on over 100 crystals, our DFT code's and VASP's mean charges of an element differed by 0.01 e in the median, and by about 0.3 e at most, in perchlorates, where our DFT code's match a calculation with all the electrons."}, "notes": ["Sites are numbered by element in the order of the structure's list, and are given only where an element's atoms differ by 0.05 e or more.", "A Bader charge is not an oxidation state: in a salt it's usually smaller, and in an alloy it also counts how the atoms share the space.", "Our own script averages the atoms' charges, and gives any maximum of the density on a bond between two like atoms of a non-metal or metalloid to those atoms.", "Electrons between the atoms, as in an electride, count as an atom's unless the density has a maximum there.", "The values leave out spin–orbit coupling.", "The remaining notes are on the crystal's structure and ground state.", "r²SCAN can give a metal moments that are too large, or that the real one lacks, and can choose the wrong order."], "caution": "The crystal's structure or ground state is in some doubt; see the notes after the results.", "structure": {"cell": {"a": 8.442, "b": 3.853, "c": 8.037, "beta": 106.72}, "sites": [["V", "4i", 0.0128, 0, 0.3433], ["V", "4i", 0.3343, 0, 0.1102], ["Rh", "2a", 0, 0, 0], ["Rh", "4i", 0.336, 0, 0.4373], ["Pt", "4i", 0.3326, 0, 0.7822]], "relaxed_in": "r²SCAN", "starting_structure": "a calculated one from the Alexandria database"}, "values": {"mean_charges_e": {"V": 1.14, "Rh": -0.72, "Pt": -1.18}, "charges_of_unlike_sites_e": {"Rh1": -0.8, "Rh2": -0.69}, "mean_basin_volumes_Å3": {"V": 9.7, "Rh": 16.2, "Pt": 18.8}}, "ground_state": {"method": "r²SCAN", "program": "our DFT code", "energy_above_hull_meV_per_atom": 57, "magnetic_order": "antiferromagnetic"}, "notes_on_the_results": {"notes": ["The remaining notes are on the crystal's structure and ground state.", "In its magnetic order, a distortion strains the crystal by up to 0.2% and shifts atoms by up to 0.03 Å, which is averaged out in the structure that is given."]}, "run_times": {"this_property": ["Our DFT code, r²SCAN single point with Bader charges (18 atoms, 392 k-points, spin-polarised): 2.8 min on 16 vCPUs (AMD EPYC)."]}}